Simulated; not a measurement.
{"formula": "La6InBi", "space_group": "P4/mmm", "property": "optical response and colour of a metal", "method": {"name": "r²SCAN", "program": "dft", "known_error": "In our tests on 21 metals, its reflectance near 633 nm missed the measured one by 4 percentage points in the median, but by 19 to 28 in copper, TiN and AuAl₂, and in an earlier test by 38 in VN."}, "notes": ["The spectrum is that of independent particles, without local fields or spin–orbit coupling. The free electrons' damping isn't calculated, but taken as 0.1 eV. The transitions between bands are smeared by 0.1 eV, and their lifetimes, which would smooth peaks and dips, are left out.", "A reflectance is a flat surface's at normal incidence, and the colour is that of its mirror reflection in daylight. They and ε are means over polarisations. The film is free-standing and has that mean ε, and the sunlight is AM1.5G. The sphere is far smaller than the wavelength, and a value for a range is a mean over photon energy.", "These are the figures of the magnetic order that is given, and can change much with that order. The plasma energy and colour can be far off if the moments are false. r²SCAN misplaces the f levels of La, so the transitions from or to them are unreliable.", "The lowest plasmon is taken as the first energy at which ε₁ rises through zero with an ε₂ under 2, or under 5 if that zero is sharp. The strongest peak of energy loss can lie far higher. Over 8 eV ε₁ often grazes zero, so the plasmon can be many eV wide, and another zero could have counted. Its energy hasn't been tested against measurement."], "caution": "The crystal's structure or ground state is in some doubt; see the notes after the results.", "structure": {"cell": {"a": 5.085, "c": 10.133}, "sites": [["La", "1a", 0, 0, 0], ["La", "1b", 0, 0, 0.5], ["La", "4i", 0, 0.5, 0.2486], ["In", "1c", 0.5, 0.5, 0], ["Bi", "1d", 0.5, 0.5, 0.5]], "relaxed_in": "r²SCAN", "starting_structure": "a calculated one from the Alexandria database"}, "values": {"unscreened_plasma_energy_of_free_electrons_eV": 3.45, "least_unscreened_plasma_energy_over_polarisations_eV": 3.29, "polarisation_of_plasmon_and_onset": "none, as they are those of the mean ε", "lowest_plasmon_eV": 9.79, "interband_onset_eV": null, "reflectance_percent": {"450 nm": 52, "550 nm": 59, "633 nm": 66, "650 nm": 67}, "permittivity_at_633_nm": {"ε1": -11, "ε2": 17}, "interband_ε2": {"0.5 eV": 67, "0.75 eV": 50, "1 eV": 51, "1.25 eV": 43, "1.5 eV": 28, "2 eV": 17, "3 eV": 11, "5 eV": 7.0}, "plasmonic_quality_−ε1/ε2_at_633_nm": 0.63, "colour_CIELAB": {"L*": 82, "a*": 2, "b*": 7, "C*": 7}, "sunlight_absorbed_by_an_opaque_piece_percent": 35, "daylight_through_a_10_nm_film_percent": 28, "width_of_hyperbolic_range_eV": 0.0, "absorption_of_a_small_sphere_in_water_um2_per_um3": {"400 to 700 nm": 20, "700 to 1350 nm": 3.9}, "mean_interband_ε2_from_800_to_2500_nm": 46}, "ground_state": {"method": "r²SCAN", "program": "dft", "energy_above_hull_meV_per_atom": 44, "magnetic_order": "ferromagnetic", "kind_of_order_is_decided_in_this_method": false}, "notes_on_the_results": {"notes": ["The free electrons' plasma energy is 3.45 eV (3.5 across c and 3.3 along c). With the transitions between bands, the lowest plasmon lies at 9.79 eV, where the mean ε₁ rises through zero and ε₂, with the free electrons' part, is 0.51.", "The mean ε₂ of the transitions between bands is already over 1 at 0.3 eV, the lowest energy that is looked at, so no onset is given. A clear window, in which it stays under 1 just above the plasmon, is looked for only where the plasmon lies under 5 eV.", "The absorption of a small sphere of it in water has no strong, clear peak between 0.5 and 5 eV, but rises to 73 μm² per μm³ by 5 eV. The sphere's plasmon needs ε₁ near −3.5 and a small ε₂.", "The remaining notes are on the crystal's structure and ground state.", "The magnetic order is undecided, since the lowest states are too close to rank with confidence. DFT often gives a metal weak moments that the real one lacks, so this one's may not be real."]}, "run_times": {"this_property": ["r²SCAN single point with independent-particle optics (8 atoms, 392 k-points, 196-point k-mesh for the optics, 193 bands, k·p interpolation between the k-points, spin-polarised): 3.8 min on 4 vCPUs (AMD EPYC)."]}}